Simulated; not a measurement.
{"formula": "Zn3WN4", "space_group": "I-42m", "property": "band gap under pressure", "method": {"name": "r²SCAN, from cells of slightly less and more volume with the shape and atoms relaxed, at 0 K", "program": "dft", "known_error": "In our tests of r²SCAN on nine mostly stiff crystals without moments, the gap's dE/d ln V was on average 1.0 eV from the measured one and its dE/dP 7 meV per GPa, though a soft crystal's error per GPa can be many times that."}, "notes": ["The slopes leave out spin–orbit coupling, which can change them.", "The remaining notes are on the crystal's structure and ground state.", "The gap in r²SCAN is typically 20 to 30% too narrow, by our tests."], "caution": "The crystal's structure or ground state is in some doubt; see the notes after the results.", "values": {"gap_slope_with_pressure_meV_per_GPa": 11.8, "gap_slope_with_log_volume_eV": -1.92, "least_direct_gap_slope_with_log_volume_eV": -1.67, "hydrostatic_bulk_modulus_GPa": 163}, "structure": {"cell": {"a": 4.615, "c": 9.114}, "sites": [["Zn", "2a", 0, 0, 0], ["Zn", "4d", 0, 0.5, 0.25], ["W", "2b", 0, 0, 0.5], ["N", "8i", 0.2341, 0.2341, 0.3813]], "relaxed_in": "r²SCAN", "starting_structure": "a calculated one from the Alexandria database"}, "ground_state": {"method": "r²SCAN", "program": "dft", "energy_above_hull_meV_per_atom": 11, "band_gap_eV": 2.48, "band_gap_with_spin_orbit_eV": 2.46, "magnetic_order": "none"}, "notes_on_the_results": {"notes": ["With 2% less and more volume (steps of 0.02 in ln V), and the shape and atoms relaxed, the pressure changes by +3.40 and −3.11 GPa, which is a bulk modulus of 163 GPa. Each 1% of volume changes a by 0.33% and c by 0.33%.", "The r²SCAN gap changes by +38 meV when squeezed and by −39 meV when stretched, so dE/d ln V is −1.92 eV and dE/dP is 11.8 meV per GPa.", "The least direct gap changes by +33 meV when squeezed and by −34 meV when stretched, so its dE/d ln V is −1.67 eV and its dE/dP is 10.3 meV per GPa.", "The remaining notes are on the crystal's structure and ground state.", "The crystal lies 11 meV per atom above another structure of this formula, one from the Materials Project in space group Pmn2_1."]}, "run_times": {"this_property": ["r²SCAN relaxation in a fixed cell, 5 runs (8 atoms, 400 k-points): from 10 s (1 step) to 21 s (4 steps) on 4 vCPUs (AMD EPYC), summing to 79 s.", "r²SCAN single point with band energies, 3 runs (8 atoms, 5×5×5 k-mesh, bands at 40 k-points): 8 to 9 s each on 4 vCPUs (AMD EPYC), summing to 26 s.", "Together these used 7.0 vCPU-minutes."]}}